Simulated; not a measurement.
{"series": "Core levels after a step on W(110), with half a layer of O in threefold hollows (2×1): HY dissociates at a bond to H", "what_changes": "the molecule HY", "about": "These values are gathered from the members' own records, and the series may have further members that aren't given here. A pair of members is compared in the methods that have both. The methods disagree on it if two put it in opposite orders, each by more than any stated margin, and it's otherwise too close to tell if one is within that margin. Signs are counted likewise. A percentage is null where the mean size is within the margin. Agreement between methods doesn't show that they're right.", "quantities": [{"quantity": "shift from the substrate's own line, of a surface atom that the species has changed, in eV", "methods_and_checks": ["Plane-wave PAW DFT in VASP 6.6.1, as the difference of total energies with and without a core hole, corrected on a surface for the hole's periodic images. Each functional takes the same structure, which r²SCAN+rVV10 in our DFT code relaxed, mostly from a learned potential's proposal. Each element's binding energies are tied to one measured line, so the functionals' agreement on their size shows little, and it's their changes between members that test them. The runs have a frozen core, and on our test molecules r²SCAN's 2p shifts of Al, Si, P and S were on average 6 to 7% larger than all-electron PySCF's, by up to 0.6 eV, and some metals' were off by as large a share or more. A small shift whose initial- and final-state parts nearly cancel can be off by a larger one. A member with unlike atoms of an element gives the sort that its note names. Unless the quantity names an element, that atom can be of another element from one member to the next, as the one that binds comes first. Outside metals each face has its own zero, its vacuum level, so a change of binding energy between faces includes that of their potentials, and spectra wouldn't show it as it stands. Members can differ in their site and coverage, and their own records have the known errors."], "members": [{"member": "H₂", "note": "4f7/2 of surface W bonded to 2 H, O and 10 W; its sort is unchecked against measurements", "r²SCAN": 0.24, "RPBE": 0.22, "PBEsol": 0.2}, {"member": "H₂O", "note": "4f7/2 of surface W bonded to O and 10 W, and to O of the species; its sort is unchecked against measurements", "r²SCAN": 0.35, "RPBE": 0.31, "PBEsol": 0.31}, {"member": "H₂S", "note": "4f7/2 of surface W bonded to O and 10 W, and to S of the species; its sort is unchecked against measurements", "r²SCAN": 0.19, "RPBE": 0.16, "PBEsol": 0.16}, {"member": "MeOH", "note": "4f7/2 of surface W bonded to O and 10 W, and to O of the species; its sort is unchecked against measurements", "r²SCAN": 0.34, "RPBE": 0.31, "PBEsol": 0.31}, {"member": "NH₃", "note": "4f7/2 of surface W bonded to O and 10 W, and to N of the species; its sort is unchecked against measurements", "r²SCAN": 0.31, "RPBE": 0.27, "PBEsol": 0.27}, {"member": "N₂H₄", "note": "4f7/2 of surface W bonded to O and 10 W, and to N of the species; its sort is unchecked against measurements", "r²SCAN": 0.15, "RPBE": 0.13, "PBEsol": 0.13}], "agreement": {"margin": 0.1, "all methods": {"on_each_member's_sign": {"agree": 6, "disagree": 0}, "on_each_pair's_order": {"agree": 6, "disagree": 0, "too_close_to_tell": 9}}, "RPBE against r²SCAN": {"on_each_member's_sign": {"agree": 6, "disagree": 0}, "on_each_pair's_order": {"agree": 6, "disagree": 0, "too_close_to_tell": 9}, "mean_difference": -0.03, "mean_absolute_difference_as_percent_of_the_mean_size": 11.4, "mean_absolute_difference_in_changes_between_members_as_percent_of_their_mean_size": 10.5}, "PBEsol against r²SCAN": {"on_each_member's_sign": {"agree": 6, "disagree": 0}, "on_each_pair's_order": {"agree": 7, "disagree": 0, "too_close_to_tell": 8}, "mean_difference": -0.0333, "mean_absolute_difference_as_percent_of_the_mean_size": 12.7, "mean_absolute_difference_in_changes_between_members_as_percent_of_their_mean_size": 9.2}}}, {"quantity": "O 1s binding energy from the Fermi level, in eV", "methods_and_checks": ["Plane-wave PAW DFT in VASP 6.6.1, as the difference of total energies with and without a core hole, corrected on a surface for the hole's periodic images. Each functional takes the same structure, which r²SCAN+rVV10 in our DFT code relaxed, mostly from a learned potential's proposal. Each element's binding energies are tied to one measured line, so the functionals' agreement on their size shows little, and it's their changes between members that test them. The runs have a frozen core, and on our test molecules r²SCAN's 2p shifts of Al, Si, P and S were on average 6 to 7% larger than all-electron PySCF's, by up to 0.6 eV, and some metals' were off by as large a share or more. A small shift whose initial- and final-state parts nearly cancel can be off by a larger one. A member with unlike atoms of an element gives the sort that its note names. Unless the quantity names an element, that atom can be of another element from one member to the next, as the one that binds comes first. Outside metals each face has its own zero, its vacuum level, so a change of binding energy between faces includes that of their potentials, and spectra wouldn't show it as it stands. Members can differ in their site and coverage, and their own records have the known errors."], "members": [{"member": "H₂O", "note": "1s of O in OH, bonded to H, and to 3 W of the surface; its sort is unchecked against measurements", "r²SCAN": 532.44, "RPBE": 532.43, "PBEsol": 532.56}, {"member": "MeOH", "note": "1s of O in CH3O, bonded to C, and to 3 W of the surface; its sort is unchecked against measurements", "r²SCAN": 532.28, "RPBE": 532.33, "PBEsol": 532.5}], "agreement": {"margin": 0.1, "all methods": {"on_each_member's_sign": {"agree": 2, "disagree": 0}, "on_each_pair's_order": {"agree": 0, "disagree": 0, "too_close_to_tell": 1}}, "RPBE against r²SCAN": {"on_each_member's_sign": {"agree": 2, "disagree": 0}, "on_each_pair's_order": {"agree": 0, "disagree": 0, "too_close_to_tell": 1}, "mean_difference": 0.02, "mean_absolute_difference_as_percent_of_the_mean_size": 0.0, "mean_absolute_difference_in_changes_between_members_as_percent_of_their_mean_size": 37.5}, "PBEsol against r²SCAN": {"on_each_member's_sign": {"agree": 2, "disagree": 0}, "on_each_pair's_order": {"agree": 0, "disagree": 0, "too_close_to_tell": 1}, "mean_difference": 0.17, "mean_absolute_difference_as_percent_of_the_mean_size": 0.0, "mean_absolute_difference_in_changes_between_members_as_percent_of_their_mean_size": 62.5}}}, {"quantity": "N 1s binding energy from the Fermi level, in eV", "methods_and_checks": ["Plane-wave PAW DFT in VASP 6.6.1, as the difference of total energies with and without a core hole, corrected on a surface for the hole's periodic images. Each functional takes the same structure, which r²SCAN+rVV10 in our DFT code relaxed, mostly from a learned potential's proposal. Each element's binding energies are tied to one measured line, so the functionals' agreement on their size shows little, and it's their changes between members that test them. The runs have a frozen core, and on our test molecules r²SCAN's 2p shifts of Al, Si, P and S were on average 6 to 7% larger than all-electron PySCF's, by up to 0.6 eV, and some metals' were off by as large a share or more. A small shift whose initial- and final-state parts nearly cancel can be off by a larger one. A member with unlike atoms of an element gives the sort that its note names. Unless the quantity names an element, that atom can be of another element from one member to the next, as the one that binds comes first. Outside metals each face has its own zero, its vacuum level, so a change of binding energy between faces includes that of their potentials, and spectra wouldn't show it as it stands. Members can differ in their site and coverage, and their own records have the known errors."], "members": [{"member": "NH₃", "note": "1s of N in NH2, bonded to 2 H, and to 2 W of the surface; its sort is unchecked against measurements", "r²SCAN": 398.16, "RPBE": 398.24, "PBEsol": 398.3}, {"member": "N₂H₄", "note": "1s of N in H3N2, bonded to H and N, and to 2 W of the surface; its sort is unchecked against measurements", "r²SCAN": 399.5, "RPBE": 399.55, "PBEsol": 399.67}], "agreement": {"margin": 0.1, "all methods": {"on_each_member's_sign": {"agree": 2, "disagree": 0}, "on_each_pair's_order": {"agree": 1, "disagree": 0}}, "RPBE against r²SCAN": {"on_each_member's_sign": {"agree": 2, "disagree": 0}, "on_each_pair's_order": {"agree": 1, "disagree": 0}, "mean_difference": 0.065, "mean_absolute_difference_as_percent_of_the_mean_size": 0.0, "mean_absolute_difference_in_changes_between_members_as_percent_of_their_mean_size": 2.2}, "PBEsol against r²SCAN": {"on_each_member's_sign": {"agree": 2, "disagree": 0}, "on_each_pair's_order": {"agree": 1, "disagree": 0}, "mean_difference": 0.155, "mean_absolute_difference_as_percent_of_the_mean_size": 0.0, "mean_absolute_difference_in_changes_between_members_as_percent_of_their_mean_size": 2.2}}}]}